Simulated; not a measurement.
{"step": "Si–H + H in a bond of the channel → bare Si + H₂, in a cell of charge −1", "site": "a dangling bond on Si, backed by two Si and one Ge (a model of the Pb1 centre)", "place": "1.0 Å into the Si₀.₅Ge₀.₅ from interface 1, strained Si₀.₅Ge₀.₅(001) under SiO₂", "stack": "SiO₂ on strained Si₀.₅Ge₀.₅(001)", "series": ["H that takes the H off one passivated site (at H109, a dangling bond on Si, backed by two Si and one Ge (a model of the Pb1 centre)) in a stack of SiO₂ on strained Si₀.₅Ge₀.₅(001), by that H", "the step X–H + H in a bond of the channel → bare X + H₂, in a cell of charge −1 (X is the site's own atom), at the dangling bonds in a stack of SiO₂ on strained Si₀.₅Ge₀.₅(001)", "X–H + H in a bond of the channel → bare X + H₂, in a cell of charge −1 (X is the site's own atom), at the dangling bond that H109 leaves in a stack of SiO₂ on Si(001) (model 3), and in stacks of the same bonding, by the channel's share of Ge"], "model": "The clean cell has 208 atoms and is 10.9 × 10.9 Å in the plane. It repeats 18 Å of Si₀.₅Ge₀.₅ and 12 Å of amorphous SiO₂, with no vacuum. In the plane the Si₀.₅Ge₀.₅ has r²SCAN's lattice constant of Si (a = 5.444 Å). The alloy is ordered, but its atoms that bond to the film's anions are all Si, and so are those that bear H. Its band edges are those of a 16-atom cell, which in r²SCAN lay within 0.06 eV (about 10% of the gap) of the mean of six random 64-atom ones. The film is one small, fully bonded network of about 2.2 g/cm³, which stands in for the glass. The channel's atoms with one, two and three bonds to O number 2, 5 and 2 at interface 1, and 2, 5 and 0 at interface 2. The cell has the bonds of a model of SiO₂ on Si(001). That is one of 48 networks that were annealed by switching bonds under a model of springs, with six H atoms on chosen sorts of site. The learned potential PET-MAD relaxed the lowest, and r²SCAN chose among eight for a low energy, a clean gap, a small field in the channel and a usual density. The cell was aged until 47 anneals and pushes with PET-MAD proposed nothing that r²SCAN put 0.01 eV lower. r²SCAN then relaxed its atoms and its period. A real interface has many local structures, and this is only one. The disorder of so small a cell leaves a built-in field of about 0.5 V/nm in the film, in HSE06, which shifts its levels with depth.", "method": "Plane-wave PAW DFT in our DFT code, with waves that fade out about a cutoff of 510 eV and end at 561, the one k-point (¼, ¼, ¼) and 0.01 eV of Gaussian smearing. A model of springs sketched routes for this step, with its possible partners and the sides from which they meet. A learned potential followed those, and proposed 4 routes. The meta-GGA r²SCAN took a single point at each one's top, and relaxed the ends of each, with all atoms free in a fixed lattice. It ran a climbing-image nudged elastic band of five inner images on 2 of them, and the one with about the lowest top is given, with a preference for the named bonds and for low ends. The screened hybrid HSE06 then relaxed that route's ends and band again. The values in the double range-separated hybrid HISS are single points on HSE06's structures. A charge's periodic images are removed by this study's own solution of Komsa and Pasquarello's model for layered dielectrics. A band edge is the bulk's in the same functional, lined up by the potential in its layer. Every functional's start, top and end were solved with a search for lower electronic states. This is one step at one site of one model, and another mechanism can be lower. The energies have no vibrations, tunnelling or temperature.", "known_errors": "Against 10 measured activation energies of H₂'s reaction with dangling bonds and of the H's loss, with zero-point terms, HSE06 was 0.35 eV off on average (16% of their size). That missed our marks, but beat predicting no change between like cases. The others' mean misses were: HISS 0.36 eV (17%), r²SCAN 0.39 eV (18%). At the Si and Ge of a channel, its barriers counted from H₂ in the gas were on average 0.33 eV too low (21%), and its energies to free an H atom 0.48 eV too high (18%). Some of the measured barriers count from H₂ dissolved in the oxide, which could move that first error by 0.1 eV (6%) either way. Those are all in Si, SiGe, SiC or SiO₂, and no other material's, passivant's or step's energy was checked. This stack's HSE06 barrier for electrons from Si₀.₅Ge₀.₅ into amorphous SiO₂, as a mean over its interfaces, is 0.70 eV (23%) under one laboratory's measurement. In 162 cases drawn at random, a wider search from another seed found a top over 0.1 eV lower in r²SCAN for 11, by up to 1.05 eV (65% of its barrier). In 124 cases, VASP's r²SCAN barrier on the same structures differed by 0.01 eV on average (0.9%). A site alone was relaxed once from the clean stack's structure, with no search for lower forms. ", "notes": ["In HSE06 and r²SCAN H210 starts on Si99 alone, and not midway in a bond.", "In r²SCAN another route's end, with the products placed otherwise, lies 0.17 eV under this one's, so the barrier from there is that much higher."], "conventions": "The reaction energy is the end's less the start's. Each is this route's own local minimum, with the reactants or the products side by side, and their lowest form can lie well under it. Atoms keep their numbers in the clean stack, but for added ones and the site's own H, which follow those, and z runs across the layers. Each near atom is given in one periodic image, so a bond may cross the cell's edge. An IAO charge is an atom's charge in our DFT code's intrinsic atomic orbitals. This thin cell's gap is wider than the bulk's, so it can hold a carrier on atoms that it would leave in a thick layer.", "bonds_in_HSE06": {"broken": ["Si99–H210", "Si102–H209"], "formed": ["Si92–Si99", "H209–H210"]}, "barrier_eV": {"HSE06": 1.25, "HISS": 1.45, "r²SCAN": 1.14}, "reverse_barrier_eV": {"HSE06": 1.08, "HISS": 1.26, "r²SCAN": 1.0}, "reaction_energy_eV": {"HSE06": 0.17, "HISS": 0.19, "r²SCAN": 0.14}, "eV over the neutral dangling bond alone, H₂ in the gas and an electron at the conduction edge of Si₀.₅Ge₀.₅": {"start": {"HSE06": -0.19, "HISS": -0.21, "r²SCAN": -0.11}, "top": {"HSE06": 1.05, "HISS": 1.24, "r²SCAN": 1.03}, "end": {"HSE06": -0.02, "HISS": -0.01, "r²SCAN": 0.03}}, "agreement_of_the_functionals": {"spread_of_the_barrier": "0.31 eV, or 25% of HSE06's barrier", "all_give_the_reaction_energy_one_sign": true}, "paths": {"HSE06": {"distance_along_it_angstrom": [0.0, 0.73, 1.42, 2.12, 2.88, 3.59, 4.4], "uncorrected_energy_eV": [0.0, 0.07, 0.41, 1.23, 0.51, 0.21, 0.15], "lengths_angstrom": {"Ge91–H210": [3.06, 2.88, 2.75, 2.67, 2.94, 3.37, 3.62], "Si92–Si99": [3.12, 2.77, 2.62, 2.49, 2.35, 2.34, 2.34], "Si99–H210": [1.48, 1.5, 1.5, 1.78, 2.36, 2.71, 2.9], "Si102–H209": [1.48, 1.48, 1.5, 1.72, 2.16, 2.45, 2.76], "H209–H210": [2.57, 2.48, 1.85, 1.04, 0.76, 0.75, 0.74]}}, "r²SCAN": {"distance_along_it_angstrom": [0.0, 0.76, 1.48, 2.15, 2.91, 3.65, 4.47], "uncorrected_energy_eV": [0.0, 0.05, 0.41, 1.12, 0.49, 0.18, 0.12], "lengths_angstrom": {"Ge91–H210": [3.06, 2.86, 2.73, 2.66, 2.95, 3.41, 3.63], "Si92–Si99": [3.13, 2.74, 2.61, 2.49, 2.35, 2.34, 2.34], "Si99–H210": [1.49, 1.5, 1.51, 1.77, 2.38, 2.76, 2.9], "Si102–H209": [1.48, 1.47, 1.5, 1.72, 2.15, 2.47, 2.77], "H209–H210": [2.57, 2.51, 1.83, 1.04, 0.76, 0.74, 0.74]}}}, "hydrogen's_vibrations_in_r²SCAN": {"moving_atoms_with_all_others_held": ["H209", "H210"], "harmonic_modes_per_cm": {"start": [610, 658, 818, 880, 2146, 2249], "top": ["772i", 715, 873, 1090, 1109, 1427], "end": [223, 344, 384, 434, 486, 4380]}, "zero_point_energy_to_add_eV": {"barrier": {"H": -0.133, "D": -0.094}, "reverse_barrier": {"H": -0.064, "D": -0.045}, "reaction_energy": {"H": -0.069, "D": -0.049}}}, "rates": {"about": "Estimates as (kT/h) exp(−barrier/kT), with any zero-point term above, and with no entropy or tunnelling. They are for atoms that already lie as at that end, so the supply of a reactant isn't in them. A barrier under 0.15 eV has none, nor has a path with no top between its ends, or an end that is held or that lies over a dip. The isotope ratio is from the harmonic partition functions of the modes above. An error of 0.1 eV is a factor of 18 at 125 °C, and of 6 at 400 °C.", "forward at 125 °C": {"log10_per_second": {"HSE06": -1.2, "HISS": -3.8, "r²SCAN": 0.2}, "spread_in_decades": 4.0, "rate_over_that_with_D_for_every_moving_H": 3.5}, "forward at 400 °C": {"log10_per_second": {"HSE06": 4.8, "HISS": 3.3, "r²SCAN": 5.6}, "spread_in_decades": 2.3, "rate_over_that_with_D_for_every_moving_H": 2.2}, "reverse at 125 °C": {"log10_per_second": {"HSE06": 0.1, "HISS": -2.2, "r²SCAN": 1.1}, "spread_in_decades": 3.3, "rate_over_that_with_D_for_every_moving_H": 3.4}, "reverse at 400 °C": {"log10_per_second": {"HSE06": 5.5, "HISS": 4.2, "r²SCAN": 6.1}, "spread_in_decades": 1.9, "rate_over_that_with_D_for_every_moving_H": 2.5}}, "electrons_in_HSE06": {"gap of Si₀.₅Ge₀.₅, eV": 0.74, "start": {"iao_charges": {"H209": -0.07, "H210": -0.17, "Si102": -0.03, "Ge91": -0.17, "Si99": 1.17}}, "top": {"iao_charges": {"H209": 0.04, "H210": -0.15, "Si102": -0.23, "Ge91": -0.17, "Si99": 1.05}, "localised orbitals over the valence edge of Si₀.₅Ge₀.₅": [{"eV": -0.08, "spin": "both", "filling": 1.0, "largest_shares": {"Si102": 0.18, "H210": 0.11, "Ge91": 0.09, "H209": 0.07}}]}, "end": {"iao_charges": {"H209": 0.0, "H210": 0.01, "Si102": -0.36, "Ge91": -0.15, "Si99": 1.07}, "localised orbitals over the valence edge of Si₀.₅Ge₀.₅": [{"eV": 0.16, "spin": "both", "filling": 1.0, "largest_shares": {"Si102": 0.38, "Si94": 0.06}}]}}, "ends_in_HSE06": {"start": [{"atom": "H209", "bonds_angstrom": {"Si102": 1.475}}, {"atom": "H210", "bonds_angstrom": {"Si99": 1.485}}, {"atom": "Si102", "bonds_angstrom": {"H209": 1.475, "Si94": 2.304, "Si97": 2.324, "Ge91": 2.385}, "bond_angles_degrees": [100.7, 105.7, 108.1, 111.2, 112.1, 117.5]}, {"atom": "Ge91", "bonds_angstrom": {"Si81": 2.361, "Si99": 2.384, "Si102": 2.385, "Ge88": 2.438}, "bond_angles_degrees": [92.3, 96.8, 108.1, 108.9, 111.5, 132.5]}, {"atom": "Si99", "bonds_angstrom": {"H210": 1.485, "O190": 1.635, "O208": 1.636, "Ge91": 2.384}, "bond_angles_degrees": [102.2, 104.1, 104.7, 112.9, 113.3, 117.6]}], "end": [{"atom": "H209", "bonds_angstrom": {"H210": 0.744}}, {"atom": "H210", "bonds_angstrom": {"H209": 0.744}}, {"atom": "Si102", "bonds_angstrom": {"Si94": 2.333, "Si97": 2.335, "Ge91": 2.385}, "bond_angles_degrees": [97.6, 99.4, 102.2]}, {"atom": "Ge91", "bonds_angstrom": {"Si81": 2.358, "Si99": 2.385, "Si102": 2.385, "Ge88": 2.437}, "bond_angles_degrees": [101.5, 107.8, 110.2, 110.3, 112.4, 113.8]}, {"atom": "Si99", "bonds_angstrom": {"O190": 1.634, "O208": 1.648, "Si92": 2.342, "Ge91": 2.385}, "bond_angles_degrees": [102.9, 107.8, 110.2, 110.5, 111.6, 113.5]}]}, "near_atoms_in_HSE06_angstrom": {"start": {"H210": [0.25, -0.32, 0.44], "H209": [-2.16, -1.04, -0.09], "Si99": [0.72, 0.76, -0.47], "O190": [0.29, 2.14, 0.3], "O208": [2.34, 0.56, -0.55], "Si102": [-1.71, -1.47, -1.43], "Ge91": [-0.55, 0.35, -2.45], "O191": [-2.15, 1.4, 0.96], "O108": [1.41, -2.36, -0.89], "Si131": [-1.1, 2.64, 0.94], "Si97": [-0.08, -3.03, -0.87], "O166": [0.74, -0.04, 3.38], "O177": [-0.18, -2.4, 2.66], "Si98": [3.43, -0.48, -1.21], "O197": [-0.52, -3.76, 0.5], "Si125": [-3.73, 0.98, 1.11], "Si124": [0.94, -1.66, 3.52], "Si81": [0.77, -0.95, -3.91], "O152": [-4.16, -0.58, 0.91], "Si92": [1.71, 2.91, -2.51], "O157": [2.42, -2.02, 2.97], "Si138": [-0.82, -3.75, 2.08], "O107": [0.22, -4.19, -1.96], "Ge88": [-2.05, 1.75, -3.77], "Si94": [-3.42, -2.45, -2.64], "Si123": [-5.35, -1.69, 0.83], "O171": [-4.83, -3.08, 0.2]}, "top, those over 0.1 Å from the start": {"H210": [0.0, 0.0, 0.0], "H209": [-0.91, -0.5, 0.03], "Si99": [0.83, 1.26, -0.93], "O190": [0.27, 2.34, 0.18], "Si102": [-1.68, -1.35, -1.25], "Ge91": [-0.65, 0.3, -2.57], "Si92": [1.82, 2.95, -2.47], "Ge88": [-2.12, 1.73, -3.83], "Si94": [-3.36, -2.35, -2.54]}, "end, those over 0.1 Å from the start": {"H210": [0.6, -0.42, 0.88], "H209": [-0.14, -0.47, 0.94], "Si99": [0.94, 1.55, -1.23], "O190": [0.24, 2.24, 0.07], "O208": [2.22, 0.66, -0.7], "Si102": [-1.88, -1.24, -1.05], "Ge91": [-0.67, 0.27, -2.45], "O108": [1.31, -2.27, -0.88], "Si97": [-0.22, -2.87, -0.84], "O166": [0.71, -0.12, 3.5], "O177": [-0.26, -2.46, 2.78], "Si98": [3.35, -0.42, -1.22], "Si124": [0.9, -1.74, 3.61], "O152": [-4.25, -0.56, 0.94], "Si92": [1.94, 3.14, -2.62], "O157": [2.36, -2.1, 3.0], "O107": [0.1, -4.04, -1.94], "Si94": [-3.28, -2.31, -2.58], "Si123": [-5.46, -1.63, 0.81], "O171": [-4.97, -3.0, 0.12]}}, "other_routes_in_r²SCAN": ["Its top lies 0.12 eV over the given one's."], "run_times": ["r²SCAN relaxation in our DFT code (208 atoms): 57 s on 16 vCPUs (AMD EPYC).", "r²SCAN single point with a search for lower states in our DFT code, 5 runs (207 to 209 atoms): 99 to 153 s each on 16 vCPUs (AMD EPYC).", "sketches of the reaction's routes from a model of springs: 5 s on 2 vCPUs (AMD EPYC).", "searches for saddles and their ends with a learned potential, and not DFT (209 atoms): 102 s on one shared H100.", "r²SCAN single point in our DFT code, 4 runs (209 atoms): 38 to 126 s each on 16 vCPUs (AMD EPYC, Intel Xeon).", "r²SCAN relaxation of a reaction's end in our DFT code, 9 runs (207 to 209 atoms): 80 to 330 s each on 16 vCPUs (AMD EPYC, AMD EPYC 9755, Intel Xeon, Intel Xeon 6975P-C).", "r²SCAN elastic band in our DFT code, 2 runs (209 atoms): 778 to 1,317 s each on 16 vCPUs (AMD EPYC, Intel Xeon).", "HSE06 relaxation in our DFT code (208 atoms): 292 s on 16 vCPUs (AMD EPYC).", "HSE06 single point with a search for lower states in our DFT code, 2 runs (207 to 208 atoms): 31 to 32 s each on one H200.", "HSE06 relaxation of a reaction's end in our DFT code, 2 runs (209 atoms): 425 to 579 s each on 16 vCPUs (AMD EPYC, Intel Xeon).", "HSE06 elastic band in our DFT code (209 atoms): 1,482 s on 32 vCPUs (AMD EPYC).", "HSE06 single point with a search for lower states in our DFT code, 3 runs (209 atoms): 664 to 2,021 s each on 32 vCPUs (AMD EPYC, Intel Xeon).", "HSE06 relaxation of a reaction's end in our DFT code (207 atoms): 21 s on one H200.", "HISS single point with a search for lower states in our DFT code, 3 runs (209 atoms): 566 to 762 s each on 32 vCPUs (AMD EPYC).", "HISS single point with a search for lower states in our DFT code (208 atoms): 64 s on one H100.", "HISS single point with a search for lower states in our DFT code (207 atoms): 46 s on one H200.", "r²SCAN displacements of hydrogen in our DFT code, 3 runs (209 atoms): 319 to 348 s each on 16 vCPUs (AMD EPYC, Intel Xeon)."]}